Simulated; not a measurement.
{"formula": "MoNiPt2", "space_group": "Pmmm", "property": "relaxed structure and formation energy", "method": {"name": "r²SCAN", "program": "dft", "known_error": "On alloys and other crystals with few anions or none in our tests, it missed measured formation enthalpies by 0.05 eV per atom and volumes by 1.5% on average. Its competing phases and elements may have used any of our builds. Put on one zero, their energies agreed within 0.13 meV per atom in nine of ten, but about one magnetic run in fifty ended in another state."}, "notes": ["A learned potential took the relaxation's first steps, and DFT finished it. No distortion of lower symmetry was looked for, except any that an order of spins or orbitals brings, so the crystal may be unstable against one.", "The values with spin–orbit coupling rest on a further run, with no atom moved. All the others leave it out.", "The hull is built from a list of measured and predicted phases of these elements, in the same method. Most of those were relaxed by a learned potential and then loosely by DFT, which in a few left the potential's cell as it was.", "In our tests the cohesive energies of 22 transition metals missed by 0.4 eV per atom on average, and a compound carries its elements' errors in proportion.", "The states at the Fermi level are averaged over about 0.1 eV.", "The formation energy is relative to bcc Mo, ferromagnetic fcc Ni and fcc Pt.", "Our list of phases has no other structure of this formula, so none was compared."], "structure": {"cell": {"a": 2.728, "b": 3.862, "c": 5.345}, "sites": [["Mo", "1a", 0, 0, 0], ["Ni", "1c", 0, 0, 0.5], ["Pt", "2t", 0.5, 0.5, 0.2538]], "relaxed_in": "r²SCAN", "before_relaxation": {"source": "a calculated one from the Alexandria database", "space_group": "Pmmm", "cell": {"a": 2.758, "b": 3.886, "c": 5.397}, "sites": [["Mo", "1a", 0, 0, 0], ["Ni", "1c", 0, 0, 0.5], ["Pt", "2t", 0.5, 0.5, 0.2532]]}}, "values": {"formation_energy_eV_per_atom": -0.244, "energy_above_hull_meV_per_atom": 47, "cohesive_energy_eV_per_atom": 5.65, "band_gap_eV": 0.0, "states_at_fermi_level_per_eV_per_atom": 0.73, "unenhanced_sommerfeld_coefficient_mJ_per_K2_per_mol_of_atoms": 1.71, "density_g_per_cm3": 16.07, "volume_Å3_per_atom": 14.08, "magnetic_order": "none", "formation_energy_with_spin_orbit_eV_per_atom": -0.238, "band_gap_with_spin_orbit_eV": 0.0, "states_at_fermi_level_with_spin_orbit_per_eV_per_atom": 0.74, "dimensions_of_bonding": 3, "is_polar": false, "nearest_neighbours_Å": {"Pt–Pt": 2.63, "Mo–Ni": 2.67}, "neighbours": {"Mo": "2 Ni at 2.67 Å, 8 Pt at 2.73 Å and 2 Mo at 2.73 Å [cuboctahedron]", "Ni": "2 Mo at 2.67 Å, 8 Pt at 2.71 Å and 2 Ni at 2.73 Å [cuboctahedron]", "Pt": "4 Pt (1 at 2.63, 1 at 2.71 and 2 at 2.73 Å), 4 Ni at 2.71 Å and 4 Mo at 2.73 Å [cuboctahedron]"}, "lowest_mixture_of_other_formulas": [{"formula": "MoPt2", "space_group": "Immm", "share_of_atoms": 0.75, "formation_energy_eV_per_atom": -0.387, "structure_is_from": "the Materials Project"}, {"formula": "Ni", "share_of_atoms": 0.25}], "energy_above_that_mixture_meV_per_atom": 47}, "notes_on_the_results": {"notes": ["No lower state came from starting with parallel or opposed spins."]}, "run_times": {"relaxation_and_ground_state": ["The learned potential PET-OMat, first guess at the structure, which DFT may not use (4 atoms): 8 s on 4 vCPUs (AMD EPYC).", "r²SCAN single point, 13 runs: from 8 s (4 atoms, 560 k-points, light settings) to 33 s (8 atoms, 300 k-points, spin-polarised, light settings) on 4 vCPUs (Intel Xeon), summing to 3.9 min.", "r²SCAN relaxation (4 atoms, 630 k-points, 5 steps): 24 s on 4 vCPUs (Intel Xeon).", "r²SCAN relaxation (4 atoms, 3,672 k-points, 5 steps): 14 s on 16 vCPUs (AMD EPYC).", "r²SCAN single point with band energies (4 atoms, 700 k-points, bands at 600 k-points): 24 s on 4 vCPUs (Intel Xeon).", "r²SCAN single point with density of states (4 atoms, 2,592 k-points): 37 s on 4 vCPUs (Intel Xeon).", "r²SCAN+SOC single point with density of states (4 atoms, 2,592 k-points): 36 s on 16 vCPUs (Intel Xeon).", "Together these used 35 vCPU-minutes."]}}